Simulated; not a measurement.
{"formula": "Ca2Mn2Si2C", "space_group": "I4/mmm", "property": "altermagnetism and spin splitting", "method": {"name": "r²SCAN+rVV10", "program": "dft", "known_error": "Its classing of a given order agreed with a second analysis for all 137 antiferromagnets in our tests, so it is as sure as the calculated order and structure."}, "notes": ["These values belong to the calculated collinear order, which may well not be the real one, and another order would have others.", "The remaining notes are on the crystal's structure and ground state.", "r²SCAN+rVV10 can give a metal moments that are too large, or that the real one lacks, and can choose the wrong order."], "caution": "The crystal's structure or ground state is in some doubt; see the notes after the results.", "values": {"is_altermagnet": false, "largest_spin_moment_within_a_sphere_μB": 2.85, "best_other_order_less_best_altermagnet_meV_per_magnetic_atom": -177}, "structure": {"cell": {"a": 4.037, "c": 14.911}, "sites": [["Ca", "4e", 0, 0, 0.1691], ["Mn", "4c", 0, 0.5, 0], ["Si", "4e", 0, 0, 0.3896], ["C", "2a", 0, 0, 0]], "relaxed_in": "r²SCAN+rVV10", "starting_structure": "a calculated one from the Alexandria database"}, "ground_state": {"method": "r²SCAN+rVV10", "program": "dft", "energy_above_hull_meV_per_atom": 121, "magnetic_order": "antiferromagnetic", "kind_of_order_is_decided_in_this_method": false}, "notes_on_the_results": {"notes": ["In the calculated order, spins are parallel out to 6.38 Å, and opposed in all of the Mn–Mn pairs at 7.46 Å and in all at 7.98 Å. The real crystal's pattern can be another.", "It isn't an altermagnet, since a translation takes one spin's atoms to the other's, which makes the two spins' bands the same at every k-point. Of the orders that were searched, the best altermagnet lies 177 meV per Mn higher. That compares the best order of each sort on the structure and k-points of the search's rougher runs, and so leaves out what each gains by relaxing.", "The remaining notes are on the crystal's structure and ground state.", "The crystal's strongest bonds, judged by their lengths, formed layers before its relaxation, and now form a three-dimensional network.", "The magnetic order is undecided, since the lowest states are too close to rank with confidence."]}}